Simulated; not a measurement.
{"formula": "YMg5Ag2", "space_group": "Immm", "property": "relaxed structure and formation energy", "method": {"name": "r²SCAN", "program": "dft", "known_error": "On alloys and other crystals with few anions or none in our tests, it missed measured formation enthalpies by 0.05 eV per atom and volumes by 1.5% on average. Its competing phases and elements may have used any of our builds. Put on one zero, their energies agreed within 0.13 meV per atom in nine of ten, but about one magnetic run in fifty ended in another state."}, "notes": ["The hull is built from a list of measured and predicted phases of these elements, in the same method. Most of those were relaxed by a learned potential and then loosely by DFT, which in a few left the potential's cell as it was.", "In our tests the cohesive energies of 22 transition metals missed by 0.4 eV per atom on average, and a compound carries its elements' errors in proportion.", "The states at the Fermi level are averaged over about 0.1 eV.", "A label such as Mg1 counts that element's sites, in the structure's order.", "The formation energy is relative to hcp Y (ferromagnetic in r²SCAN, unlike the real metal; the moments lower that metal by about 40 meV per Y atom), hcp Mg and fcc Ag.", "Our list of phases has no other structure of this formula, so none was compared."], "caution": "Some of these results are doubtful; see the notes after them.", "values": {"formation_energy_eV_per_atom": -0.153, "energy_above_hull_meV_per_atom": 25, "cohesive_energy_eV_per_atom": 2.45, "band_gap_eV": 0.0, "states_at_fermi_level_per_eV_per_atom": 0.46, "unenhanced_sommerfeld_coefficient_mJ_per_K2_per_mol_of_atoms": 1.08, "density_g_per_cm3": 4.02, "volume_Å3_per_atom": 22.01, "magnetic_order": "none", "dimensions_of_bonding": 3, "is_polar": false, "nearest_neighbours_Å": {"Mg–Ag": 2.78, "Y–Ag": 3.17}, "neighbours": {"Y": "4 Ag at 3.17 Å, 8 Mg at 3.54 Å and 2 Y at 3.63 Å", "Mg1": "2 Ag at 2.94 Å and 8 Mg at 3.01 Å", "Mg2": "3 Ag (1 at 2.78 and 2 at 2.88 Å), 5 Mg (2 at 3.01, 2 at 3.07 and 1 at 3.19 Å) and 2 Y at 3.54 Å", "Ag": "7 Mg (2 at 2.78, 4 at 2.88 and 1 at 2.94 Å) and 2 Y at 3.17 Å"}, "shortest_distances_of_other_pairs_Å": {"Ag–Ag": 3.63}, "lowest_mixture_of_other_formulas": [{"formula": "Y5Mg16Ag5", "space_group": "Cmcm", "share_of_atoms": 0.433, "formation_energy_eV_per_atom": -0.183, "structure_is_by_analogy": true}, {"formula": "Mg2Ag", "space_group": "Fd-3m", "share_of_atoms": 0.375, "formation_energy_eV_per_atom": -0.16, "structure_is_from": "Alexandria"}, {"formula": "Y5Mg13Ag5", "space_group": "Cmcm", "share_of_atoms": 0.192, "formation_energy_eV_per_atom": -0.2, "structure_is_by_analogy": true}], "energy_above_that_mixture_meV_per_atom": 25}, "structure": {"cell": {"a": 3.626, "b": 8.765, "c": 11.082}, "sites": [["Y", "2a", 0, 0, 0], ["Mg", "2d", 0.5, 0, 0.5], ["Mg", "8l", 0, 0.2046, 0.356], ["Ag", "4j", 0.5, 0, 0.2349]], "relaxed_in": "r²SCAN", "before_relaxation": {"source": "a guess, made by putting other elements into a known structure and scaling its cell", "space_group": "Immm", "cell": {"a": 4.33, "b": 8.137, "c": 10.349}, "sites": [["Y", "2a", 0, 0, 0], ["Mg", "2d", 0.5, 0, 0.5], ["Mg", "8l", 0, 0.1881, 0.3474], ["Ag", "4j", 0.5, 0, 0.2398]]}}, "notes_on_the_results": {"notes": ["DFT reaches this structure both by itself and after a learned potential has taken the relaxation's first steps. No distortion of lower symmetry was looked for, except any that an order of spins or orbitals brings, so the crystal may be unstable against one.", "The crystal's relaxation moved far from the starting structure.", "The relaxed crystal is itself among the listed phases, one from Alexandria.", "No lower state came from starting with parallel or opposed spins."]}, "run_times": {"relaxation_and_ground_state": ["The learned potential PET-MAD, first guess at the structure, which DFT may not use (8 atoms): 10 s on 4 vCPUs (Intel Xeon).", "r²SCAN single point, 7 runs (8 atoms): from 11 s (192 k-points, light settings) to 26 s (576 k-points) on 4 vCPUs (Intel Xeon), summing to 2.0 min.", "r²SCAN single point, 3 runs (16 atoms, 96 k-points, spin-polarised, light settings): 7 to 14 s each on 16 vCPUs, summing to 28 s.", "r²SCAN relaxation, 5 runs (8 atoms): from 4 s (288 k-points, 2 steps) to 21 s (288 k-points, 10 steps) on 16 vCPUs, summing to 46 s.", "r²SCAN relaxation, 2 runs (8 atoms, 80 k-points): 12 s (2 steps) and 16 s (5 steps) on 4 vCPUs (Intel Xeon).", "r²SCAN single point with band energies (8 atoms, 288 k-points, bands at 219 k-points): 5 s on 16 vCPUs (AMD EPYC).", "Together these used 32 vCPU-minutes."]}}